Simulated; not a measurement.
{"formula": "Ge4SiS6", "space_group": "Cc", "property": "refractive index and optical absorption", "method": {"name": "r²SCAN+rVV10 by independent particles, moved to HSE06's gap, without excitons, local fields, phonons or spin–orbit coupling", "program": "dft", "known_error": "In our tests on 54 crystals with direct gaps over 1.2 eV, it missed the refractive index measured below the gap by 3% on average, while Abbe numbers were about a quarter too high, and absorption near the edge was often only half the measured."}, "notes": ["Local fields would lower the index and the absorption most for light polarised perpendicular to its layers. In our tests on four layered semiconductors, that index less the one within the layers was 0.2 to 0.6 too high, so a large birefringence may be half the real one, and a small one many times too small or of the wrong sign.", "The onsets share the error of HSE06's gap. In our tests on 150 semiconductors to which it gave 1 to 4 eV, HSE06 missed the measured gap by 0.3 eV on average, and was up to about 1 eV too narrow in ionic ones.", "Coordinates of k are in the reciprocal axes of the conventional cell.", "The remaining notes are on the crystal's structure and ground state.", "The gap in r²SCAN+rVV10 is typically 20 to 30% too narrow, by our tests."], "structure": {"cell": {"a": 13.762, "b": 6.585, "c": 12.298, "beta": 110.94}, "sites": [["Ge", "4a", 0, 0.0534, 0], ["Ge", "4a", 0.0424, 0.3742, 0.2851], ["Ge", "4a", 0.2261, 0.2797, 0.7194], ["Ge", "4a", 0.3701, 0.0943, 0.0613], ["Si", "4a", 0.3175, 0.2331, 0.2897], ["S", "4a", 0.0644, 0.2469, 0.4642], ["S", "4a", 0.2306, 0.2474, 0.11], ["S", "4a", 0.2505, 0.0004, 0.8622], ["S", "4a", 0.3068, 0.4968, 0.3863], ["S", "4a", 0.3717, 0.2288, 0.6609], ["S", "4a", 0.4812, 0.2301, 0.3225]], "relaxed_in": "r²SCAN+rVV10", "starting_structure": "a calculated one from the Alexandria database"}, "values": {"refractive_index_at_long_wavelengths": 2.78, "electronic_permittivity": 7.71, "refractive_index_at_589_nm": 3.14, "refractive_index_at_589_nm_by_polarisation": {"at 18° from a": 3.09, "along b": 3.09, "at 38° from c": 3.23}, "birefringence_at_long_wavelengths": 0.136, "birefringence_at_589_nm": 0.146, "abbe_number": null, "onset_of_direct_absorption_at_1_per_μm_eV": 2.37, "onset_above_band_gap_eV": 0.2, "onset_of_direct_absorption_at_10_per_μm_eV": 2.67, "direct_absorption_at_589_nm_per_μm": 0, "efficiency_of_an_ideal_solar_cell_0.5_μm_thick_by_direct_absorption_percent": 13.6}, "ground_state": {"method": "r²SCAN+rVV10", "program": "dft", "energy_above_hull_meV_per_atom": 123, "magnetic_order": "none"}, "notes_on_the_results": {"notes": ["Every transition is moved up by 0.47 eV, which makes the least direct gap 2.32 eV, as in HSE06. The band gap in HSE06 is 2.18 eV, and without phonons nothing is absorbed between the two.", "The transition across r²SCAN+rVV10's least direct gap, at a point near k = (0.5, 0, −0.17), is weak: its Kane energy 2|p|²/m is 0.06 eV, as a mean over polarisations. The first transition at that point whose mean Kane energy is 1 eV or more lies 1.53 eV higher.", "Some polarisation reaches 1 per μm at 2.35 eV, and at 2.46 eV all of them do, a spread of 0.11 eV. The first polarisation lies along b and the last at 49° from a, 90° apart.", "Up to 9 eV, the mean ε₂, smoothed, has a peak of 10 at 5.5 eV.", "The mean index rises by 0.5204 from 656 to 486 nm, for an Abbe number of 4.1, which doesn't count, since the crystal absorbs at or near those wavelengths.", "Sunlight (AM1.5G) offers 11.1 mA/cm² above the band gap of 2.18 eV, of which a film 500 nm thick on a mirror, with no reflection at its front, absorbs 7.9 by direct transitions. With only the radiative loss of a perfect absorber with that gap, a film's efficiency would be 13.6%."]}, "run_times": {"this_property": ["HSE06 single point with band energies (22 atoms, 24 k-points, bands at 6 k-points): 35 s on 32 vCPUs (AMD EPYC).", "r²SCAN+rVV10 single point with independent-particle optics, 2 runs (22 atoms, 50 k-points): 31 s (1 k-point for the optics, 38 empty bands) and 6.7 min (96 empty bands) on 16 vCPUs (AMD EPYC).", "Together these used 2.2 vCPU-hours."]}}